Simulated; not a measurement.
{"formula": "MgV3O7", "space_group": "Pnma", "property": "surface energy and band edges", "of": {"face": "(1 0 0)", "termination": "Mg, with 2 O at 1.15 Å, O at 1.33 Å and 2 V at 2.63 Å beneath it as cut"}, "method": {"name": "r²SCAN+U (U = 1 eV on V) on a slab, with HSE06 for the band edges that are marked so", "program": "dft", "known_error": "Magnets with a gap are untested, and on ten faces of other crystals ionisation energies were on average 0.8 eV too low in r²SCAN and 0.4 eV off in HSE06, and up to 1.7 and 1.1 too low. No slab in those tests had a U."}, "notes": ["The slab was started in the crystal's magnetic order, and no other was tried at the face.", "The band edges are the crystal's own, and leave out the face's states in the gap.", "The moments are sizes, for each element's outermost atoms, however deep those lie. Each is within a sphere whose radius is about 0.4 of its atom's shortest bond, so a change in that bond at the face changes the value by that alone.", "The cut isn't flat, but goes round some atoms.", "The cut breaks 15.2 Mg–O (2.14 to 2.49 Å) bonds per nm², for the two new faces together.", "In the slab's middle, the orbitals that have a U started from the crystal's own filling. Near its faces they went on from a thinner slab's, which had started from that too. The free atoms were slightly shaken. The outer ions' other fillings weren't searched, and one may lie lower.", "The slab is bare and stoichiometric. A learned potential (PET-OMat) chose its cut and starting positions, from which r²SCAN+U relaxed it, with its middle held. A reconstruction may have been missed.", "The remaining notes are on the crystal's structure and ground state.", "r²SCAN+U can choose the wrong magnetic order, or give one to a crystal that really has none.", "A U can give moments to a compound with one d electron that really has none, as it does the metal SrVO₃, and VO₂, whose ions really pair."], "caution": "Some of these results are doubtful; see the notes after them.", "structure": {"cell": {"a": 9.985, "b": 10.062, "c": 5.241}, "sites": [["Mg", "4c", 0.0822, 0.25, 0.1583], ["V", "4c", 0.2869, 0.25, 0.7026], ["V", "8d", 0.1813, 0.5265, 0.7124], ["O", "4c", 0.4492, 0.25, 0.68], ["O", "8d", 0.0329, 0.5923, 0.7267], ["O", "8d", 0.2144, 0.121, 0.9522], ["O", "8d", 0.2158, 0.1188, 0.4698]], "relaxed_in": "r²SCAN+U (U = 1 eV on V)", "starting_structure": "a calculated one from the Alexandria database", "slab": {"atoms": 132, "thickness_A": 30.0, "surface_cell": {"a": 5.24, "b": 10.06, "gamma": 90.0}}}, "values": {"surface_energy_J_per_m2": 0.65, "ionisation_energy_eV": 4.5, "electron_affinity_eV": 2.27, "ionisation_energy_hse06_eV": 5.52, "electron_affinity_hse06_eV": 1.69, "gap_at_face_eV": 1.52, "filled_surface_states_above_valence_top_eV": 0.28, "empty_surface_states_below_conduction_bottom_eV": 0.42, "tensile_surface_stress_averaged_over_directions_N_per_m": -1.2, "outer_atoms_move_out_from_slab_middle_A": {"Mg": -0.7}, "moment_within_spheres_of_topmost_atoms_μB": {"V": 0.75}, "their_moment_within_spheres_in_the_crystal_μB": {"V": 0.71}}, "ground_state": {"method": "r²SCAN+U", "program": "dft", "energy_above_hull_meV_per_atom": 30, "magnetic_order": "antiferromagnetic", "kind_of_order_is_decided_in_this_method": false}, "notes_on_the_results": {"notes": ["In HSE06 the crystal and the slab may have their open shells in different states, so its band edges are less sure.", "The remaining notes are on the crystal's structure and ground state.", "The magnetic order is undecided, since the lowest states are too close to rank with confidence."]}, "run_times": {"this_property": ["The learned potential PET-OMat, first guess at the structure, which DFT may not use (44 atoms): 12 s on 4 vCPUs (AMD EPYC).", "The learned potential PET-OMat, screening and relaxations of candidate slabs, 5 runs: from 12 s (at most 96 atoms) to 19 min (at most 200 atoms, 9 faces) on 16 vCPUs, summing to 39 min.", "r²SCAN+U relaxation in a fixed cell, 9 runs (spin-polarised): from 62 s (44 atoms, 24 k-points, 6 steps) to 16 min (220 atoms, 4 k-points, cell with vacuum, 7 steps) on 16 vCPUs (AMD EPYC), summing to 48 min.", "r²SCAN+U single point, 11 runs (spin-polarised): from 22 s (44 atoms, 24 k-points) to 5.7 min (220 atoms, 4 k-points, cell with vacuum) on 16 vCPUs (AMD EPYC), summing to 20 min.", "r²SCAN+U single point with band energies, 4 runs (spin-polarised): from 26 s (44 atoms, 16 k-points, bands at 1 k-point) to 19 min (220 atoms, 4 k-points, bands at 14 k-points, cell with vacuum) on 16 vCPUs (AMD EPYC), summing to 35 min.", "HSE06 single point with band energies (44 atoms, 16 k-points, bands at 4 k-points, spin-polarised): 1.8 min on 32 vCPUs (AMD EPYC).", "HSE06 single point, 2 runs (88 atoms, spin-polarised, cell with vacuum): 45 min (3 k-points) and 91 min (6 k-points) on 32 vCPUs (AMD EPYC).", "Together these used 112 vCPU-hours.", "These runs were for 3 cuts of its faces together."]}}